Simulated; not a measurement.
{"formula": "KCaScCl6", "space_group": "P-31c", "property": "electric field gradients and quadrupole couplings", "method": {"name": "r²SCAN+rVV10", "program": "dft", "known_error": "In our tests on 74 crystals, 83 quadrupole couplings of various elements lay typically 10% from the measured ones, and within 25% four times in five, though small ones can be far off."}, "notes": ["The gradients are for atoms at rest. Vzz is the tensor's principal value of largest size. A coupling is the size of eQVzz/h, for the isotope's tabulated quadrupole moment Q (Stone, IAEA, INDC(NDS)-0833, 2021).", "The remaining notes are on the crystal's structure and ground state.", "The gap of a halide in r²SCAN+rVV10 is typically 25 to 35% too narrow, by our tests."], "structure": {"cell": {"a": 6.836, "c": 12.871}, "sites": [["K", "2b", 0, 0, 0], ["Ca", "2c", "1/3", "2/3", 0.25], ["Sc", "2d", "2/3", "1/3", 0.25], ["Cl", "12i", 0.0249, 0.3816, 0.6374]], "relaxed_in": "r²SCAN+rVV10", "starting_structure": "a calculated one from the Alexandria database"}, "values": {"sites": {"K": {"Vzz_1e21_V_per_m2": -0.104, "asymmetry": 0.0, "isotope": "39K", "quadrupole_coupling_size_MHz": 0.152, "highest_NQR_line_MHz": 0.076}, "Ca": {"Vzz_1e21_V_per_m2": 0.82, "asymmetry": 0.0, "isotope": "43Ca", "quadrupole_coupling_size_MHz": 0.807, "highest_NQR_line_MHz": 0.173}, "Sc": {"Vzz_1e21_V_per_m2": -0.158, "asymmetry": 0.0, "isotope": "45Sc", "quadrupole_coupling_size_MHz": 0.839, "highest_NQR_line_MHz": 0.18}, "Cl": {"Vzz_1e21_V_per_m2": 4.63, "asymmetry": 0.77, "Vzz_axis": "towards a neighbouring Sc", "isotope": "35Cl", "quadrupole_coupling_size_MHz": 9.14, "highest_NQR_line_MHz": 5.0}}}, "ground_state": {"method": "r²SCAN+rVV10", "program": "dft", "energy_above_hull_meV_per_atom": 4, "magnetic_order": "none"}, "notes_on_the_results": {"notes": ["By Löwdin's projections, Cl's p orbital along the axis of Vzz holds 1.80 electrons, and the two across it 1.88 each on average. These counts move charge from anions to cations, so they compare only between sites with like neighbours, and to about 0.03 electron. In our tests an imbalance of under 0.2 electron followed the gradient poorly."]}, "run_times": {"this_property": ["r²SCAN+rVV10 single point with electric field gradients (18 atoms, 75 k-points): 13 s on 4 vCPUs (AMD EPYC).", "r²SCAN+rVV10 single point (18 atoms, 75 k-points): 18 s on 4 vCPUs (AMD EPYC).", "Together these used 2.1 vCPU-minutes."]}}